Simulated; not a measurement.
{"formula": "Ti3WN4", "space_group": "Pm-3m", "property": "lattice thermal conductivity", "of": {"temperature_K": 300}, "method": {"name": "harmonic phonons by finite displacements in r²SCAN", "program": "Our DFT code for the forces and phonopy 4.13 for the interpolation, with our own scripts for the force constants and sums", "known_error": "In our tests of r²SCAN, 11 of 136 crystals with a measured structure had an imaginary mode, and in 7 crystals whose lowest mode was at 20i to 73i cm⁻¹, VASP's lay within 9 cm⁻¹ of it."}, "notes": ["The electrons are smeared by 0.15 eV, which weakens any anomaly that comes from the Fermi surface.", "In a metal an imaginary mode can depend on the functional: in our test on a compound without moments, one of about 70i cm⁻¹ in r²SCAN was a real 75 in PBEsol.", "The k-points can move a metal's low modes far: in our tests a denser mesh raised one by half in one metal, and made a large imaginary one real in another.", "The values leave out spin–orbit coupling."], "caution": "Some of these results are doubtful; see the notes after them.", "structure": {"cell": {"a": 4.253}, "sites": [["Ti", "3c", 0, 0.5, 0.5], ["W", "1a", 0, 0, 0], ["N", "1b", 0.5, 0.5, 0.5], ["N", "3d", 0.5, 0, 0]], "relaxed_in": "r²SCAN", "starting_structure": "an ordered model of a disordered alloy, made by putting other elements into a structure from the Materials Project or the Crystallography Open Database and relaxing it with the learned potential PET-OMat"}, "values": {"conductivity_W_per_m_K": null}, "ground_state": {"method": "r²SCAN", "program": "our DFT code", "energy_above_hull_meV_per_atom": 138, "magnetic_order": "none"}, "notes_on_the_results": {"notes": ["No conductivity was calculated, since the Boltzmann equation needs every phonon to be real.", "The imaginary modes weren't calculated again with more k-points, although too few can make one where the bands are steep.", "There are imaginary modes at 2 of the 5 wavevectors that were calculated. The lowest calculated mode is 97i cm⁻¹ at Γ. It has 44% of its kinetic energy on W, 43% on Ti and 13% on N. So the crystal, as calculated, would distort at 0 K, unless zero-point motion prevents it. Heat can make such a structure stable, which harmonic phonons can't show."]}, "run_times": {"this_property": ["Our DFT code, r²SCAN single point (8 atoms, 1,024 k-points): 8 s on 4 vCPUs (AMD EPYC).", "Our DFT code, r²SCAN single point, 14 runs: from 15 s (8 atoms, 1,024 k-points) to 71 s (32 atoms, 256 k-points) on 16 vCPUs (AMD EPYC), summing to 8.0 min.", "phonopy, phonon spectrum and thermal properties from given force constants (8 atoms): 1 s on 4 vCPUs (AMD EPYC).", "phonopy, phonon density of states from given force constants (8 atoms): 1 s on 4 vCPUs (AMD EPYC).", "Together these used 2.1 vCPU-hours."]}}